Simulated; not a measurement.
{"formula": "Cu2Ag3Zn7", "space_group": "P2/m", "property": "Bader charges", "method": {"name": "r²SCAN, with Bader's analysis of the density", "program": "our DFT code", "known_error": "In our tests on over 100 crystals, our DFT code's and VASP's mean charges of an element differed by 0.01 e in the median, and by about 0.3 e at most, in perchlorates, where our DFT code's match a calculation with all the electrons."}, "notes": ["Sites are numbered by element in the order of the structure's list, and are given only where an element's atoms differ by 0.05 e or more.", "A Bader charge is not an oxidation state: in a salt it's usually smaller, and in an alloy it also counts how the atoms share the space.", "Our own script averages the atoms' charges, and gives any maximum of the density on a bond between two like atoms of a non-metal or metalloid to those atoms.", "Electrons between the atoms, as in an electride, count as an atom's unless the density has a maximum there."], "values": {"mean_charges_e": {"Cu": -0.1, "Ag": -0.24, "Zn": 0.13}, "charges_of_unlike_sites_e": {"Ag1": -0.35, "Ag2": -0.18, "Zn1": 0.2, "Zn2": 0.15, "Zn3": 0.11, "Zn4": 0.1}, "mean_basin_volumes_Å3": {"Cu": 13.2, "Ag": 17.4, "Zn": 14.1}}, "structure": {"cell": {"a": 4.361, "b": 2.752, "c": 14.814, "beta": 92.27}, "sites": [["Cu", "2m", 0.2161, 0, 0.2922], ["Ag", "1a", 0, 0, 0], ["Ag", "2n", 0.2696, 0.5, 0.6247], ["Zn", "1e", 0.5, 0.5, 0], ["Zn", "2m", 0.2433, 0, 0.455], ["Zn", "2m", 0.2996, 0, 0.7956], ["Zn", "2n", 0.1897, 0.5, 0.1515]], "relaxed_in": "r²SCAN", "starting_structure": "a calculated one from the Alexandria database"}, "ground_state": {"method": "r²SCAN", "program": "our DFT code", "energy_above_hull_meV_per_atom": 96, "magnetic_order": "none"}, "run_times": {"this_property": ["Our DFT code, r²SCAN single point with Bader charges (12 atoms, 504 k-points): 37 s on 16 vCPUs (Intel Xeon)."]}}